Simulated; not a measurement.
{"defect": "La in place of Ru", "place": "in the electrode's outer plane at interface 1", "stack": "amorphous Al₂O₃ between Ru(0001) electrodes", "series": ["The electrode's outermost Ru site at interface 1, in a stack of amorphous Al₂O₃ between Ru(0001) electrodes, by what takes it", "La in place of Ru, in a stack of amorphous Al₂O₃ between Ru(0001) electrodes, by its depth"], "model": "The clean cell has 215 atoms and an area of 95 Å², with sides of 9.8 and 9.8 Å. It repeats the electrode and the oxide with no vacuum, so it's a shorted capacitor with two interfaces, whose outer planes of metal are 18.9 Å apart. The electrode is 5 atomic planes of hcp Ru(0001). It has r²SCAN's lattice. The oxide has its exact formula, with no further oxygen for the electrode. So thin a glass lies partly in layers along the electrodes. The learned potential PET-MAD melted the oxide and cooled it over 19 ps to its bulk's density, with springs that kept the electrode whole and the layers from mixing. r²SCAN took the lowest of 3 such stacks, tried 14 local disturbances on it (none of the last round lowered it by over 0.06 eV), and relaxed its atoms and period. It is one model, and a real interface has many structures. A barrier comes from a straight line through the oxide's inner potentials, extended towards the metal, though in a glass they can bend. ", "method": "Plane-wave PAW DFT, with waves that fade out about a cutoff of 510 eV and end at 561, a shifted 2×2×1 k-mesh and 0.2 eV of Gaussian smearing, extrapolated to none. The meta-GGA r²SCAN relaxed all the atoms. The screened hybrid HSE06, the meta-GGA LAK and the GGA PBEsol are single points on its structures. Each functional's last run had a search for lower electronic states, and a free spin unless a note says otherwise. A hybrid gives the oxide the widest gap of these, and is the least suited to the metal. The learned potential PET-MAD relaxed 11 starts at this site. r²SCAN relaxed 2 of the resulting forms. Before r²SCAN's lowest form was chosen, another learned potential relaxed 64 distortions of the best so far, and r²SCAN relaxed 1 of the new forms that it gave. The lattice is the clean stack's. Every formation energy includes r²SCAN's step to a 4×4×1 mesh, which is +0.09 eV. The oxide's band edges are its bulk's in the same functional, lined up by the potential at its inner atoms. A glass's lie in the tails of its bands. The cell is neutral, so any charge on the defect comes from the electrodes, whose Fermi level sets it. Every value is for this cell's 10.5 × 10¹³ defects per cm², with no correction to a lone defect. Inside the oxide that density favours smaller charges, lowers a positive defect's levels and raises a negative one's. No value has vibrations or temperature.", "known_errors": "Against 10 measured barriers for electrons, in stacks with stoichiometric interfaces, HSE06 was 1.34 eV off on average (42% of their size), mostly too low. That failed our check, as it did no better between like cases than predicting no change. Against 8 measured barriers for electrons, in stacks with oxidised interfaces, HSE06 was 0.80 eV off on average (25% of their size), mostly too low. That failed our check, as it did no better between like cases than predicting no change. A defect's shift of the barrier had the measured sign in 9 of 9 cases in HSE06, as a median over sites, though 7 of those medians were under 0.1 eV. No formation energy or size of a shift was checked. Where this model's barriers differ from a real gate's, a defect inside the oxide can take another charge there, and its energy differs by about its charge times that. In r²SCAN, doubling the cell's area (at one k-point) lowered the formation energies of charged defects inside the oxide by 0.07 to 0.21 eV in HfO₂ (four cases, averaging 3.5% of their mean size) and by 0.4 to 0.5 eV in SiO₂ (three, 23%). It moved two in amorphous Al₂O₃ by −0.1 and +0.7 eV, the second of which had rebuilt the small cell's glass, and two at an interface by up to 0.06 eV. A harder search, from other random starts, agreed within 0.02 eV in 22 of 23 sampled cases, and lowered one O vacancy in a glass by 1.4 eV (23%). Both used only PET-MAD. Further starts from another learned potential lowered 5 of 50 cases by over 0.1 eV, by a median of 0.4 eV (19%) and up to 4.8, and the method says whether this case had those. No search annealed, so a lower form can still be missed, above all in a glass.", "notes": ["With a free spin HSE06 makes a false magnet of this electrode (0.30 μB on its average atom), so its values here have no spin."], "conventions": "A formation energy exchanges atoms with double hcp La and hcp Ru. A solid element has its r²SCAN structure and no spin, and a hybrid's energy for a metal is a doubtful zero. Edges and peaks count from the Fermi level, and the near atoms' places from the defect, with z rising through the oxide from interface 1 to 2. The barrier runs from the Fermi level to the oxide's conduction edge. The bands' shift fades towards a far electrode because the two are shorted. The barrier's shift follows that of the bands back to the nearer interface, and a positive one raises the electrode's effective work function.", "the_site_in_the_clean_stack_in_r²SCAN": [{"atom": "Ru75", "bonds_angstrom": ["O 1.95", "Ru 2.56", "Ru 2.58", "Ru 2.58", "Ru 2.66", "Ru 2.71", "Ru 2.73", "Ru 2.74", "Ru 2.76", "Ru 2.77"], "bader_charge": 0.29}], "formation_energy_eV": {"HSE06": -1.26, "LAK": -0.09, "r²SCAN": -0.79, "PBEsol": -0.86}, "shift_of_that_barrier_eV": {"HSE06": 0.18, "LAK": 0.16, "r²SCAN": 0.18, "PBEsol": 0.19}, "agreement_of_the_functionals": {"formation_energy": "the same sign in all, with a spread of 1.17 eV, or 156% of its mean size", "shift_of_the_barrier": "the same sign in all, with a spread of 0.03 eV, or 17% of its mean size"}, "relaxed_structure": {"r²SCAN": {"bonds_angstrom": {"La216": {"O201": 2.2, "Ru72": 2.82, "Ru61": 2.82, "Ru64": 2.9, "Ru71": 2.96, "O103": 2.98, "Ru74": 3.0, "Ru63": 3.02, "Ru47": 3.12, "Ru58": 3.14, "Ru46": 3.22}}, "new_bonds_between_host_atoms_angstrom": {"Al163–O201": 1.85, "O181–Al207": 2.11}, "broken_bonds_angstrom": {"O161–Al163": 2.73}, "largest_move_of_a_host_atom_angstrom": {"within 5 Å": 0.89, "beyond": 0.37}, "near_atoms_angstrom": {"La216": [0.0, 0.0, 0.0], "O201": [-0.74, 0.31], "Ru72": [1.94, -1.96, -0.59], "Ru61": [-0.85, -2.6, -0.68], "Ru64": [-2.77, -0.52, -0.68], "Ru71": [2.76, 0.87, -0.64], "O103": [1.64, -1.97, 1.52], "Ru74": [0.77, 2.84, -0.61], "Ru63": [-1.98, 2.19, -0.65], "Al211": [0.46, 1.26, 2.8], "Ru47": [-1.14, -0.95, -2.74], "Ru58": [1.5, -0.3, -2.74], "O128": [2.14, 0.89, 2.24], "Ru46": [-0.4, 1.66, -2.73], "Al137": [2.71, -0.81, 2.23], "Al163": [-1.31, -0.48, 3.62], "Ru59": [0.73, -2.86, -2.69]}}}, "other_minima_without_the_electronic_search": {"r²SCAN": [{"eV_higher": 1.1, "bonded_to": "seven Ru and two O"}]}, "electrons": {"HSE06": {"bader_charges": {"La216": 1.49, "O201": -1.6, "Ru72": 0.04, "Ru61": 0.04, "Ru64": -0.21, "Ru71": -0.17, "O103": -1.59}, "their_changes_from_the_clean_stack": {"O201": -0.25, "Ru72": -0.11, "Ru61": -0.16, "Ru64": -0.12, "Ru71": -0.16, "O103": -0.01}, "shift_of_the_oxide's_bands_eV_by_distance_from_that_interface": {"4 Å": 0.2, "7 Å": 0.07, "10 Å": 0.12, "12 Å": 0.09, "15 Å": 0.03}}, "LAK": {"bader_charges": {"La216": 1.47, "O201": -1.6, "Ru72": 0.06, "Ru61": 0.05, "Ru64": -0.2, "Ru71": -0.17, "O103": -1.61}, "their_changes_from_the_clean_stack": {"O201": -0.23, "Ru72": -0.09, "Ru61": -0.15, "Ru64": -0.11, "Ru71": -0.16, "O103": -0.01}, "spin_on_the_near_atoms_muB": 0.04, "shift_of_the_oxide's_bands_eV_by_distance_from_that_interface": {"4 Å": 0.18, "7 Å": 0.06, "10 Å": 0.11, "12 Å": 0.08, "15 Å": 0.02}}, "r²SCAN": {"bader_charges": {"La216": 1.43, "O201": -1.59, "Ru72": 0.06, "Ru61": 0.05, "Ru64": -0.21, "Ru71": -0.16, "O103": -1.58}, "their_changes_from_the_clean_stack": {"O201": -0.25, "Ru72": -0.09, "Ru61": -0.15, "Ru64": -0.11, "Ru71": -0.16, "O103": -0.01}, "spin_on_the_near_atoms_muB": 0.0, "shift_of_the_oxide's_bands_eV_by_distance_from_that_interface": {"4 Å": 0.19, "7 Å": 0.08, "10 Å": 0.12, "12 Å": 0.08, "15 Å": 0.03}}, "PBEsol": {"bader_charges": {"La216": 1.35, "O201": -1.55, "Ru72": 0.06, "Ru61": 0.05, "Ru64": -0.2, "Ru71": -0.15, "O103": -1.53}, "their_changes_from_the_clean_stack": {"O201": -0.26, "Ru72": -0.09, "Ru61": -0.14, "Ru64": -0.11, "Ru71": -0.15, "O103": -0.01}, "spin_on_the_near_atoms_muB": 0.0, "shift_of_the_oxide's_bands_eV_by_distance_from_that_interface": {"4 Å": 0.2, "7 Å": 0.09, "10 Å": 0.12, "12 Å": 0.09, "15 Å": 0.03}}}, "run_times": ["search of the defect's forms with the learned potential PET-MAD (215 atoms): 283 s on 16 vCPUs (AMD EPYC).", "relaxation with r²SCAN, 5 runs (215 atoms): 51 to 761 s each on 16 vCPUs (AMD EPYC, AMD EPYC 9755, Intel Xeon).", "single point with r²SCAN, 4 runs (215 atoms): 232 to 1,375 s each on 16 vCPUs (AMD EPYC, Intel Xeon).", "relaxations with a learned potential, and not DFT (215 atoms): 11 s on one shared H100.", "single point with HSE06 (215 atoms): 897 s on one H200.", "single point with HSE06 (215 atoms): 46 s on one H100.", "single point with HSE06 (215 atoms): 2,209 s on 32 vCPUs (Intel Xeon).", "single point with LAK, 2 runs (215 atoms): 1,286 to 1,353 s each on 16 vCPUs (AMD EPYC).", "single point with PBEsol, 2 runs (215 atoms): 260 to 596 s each on 16 vCPUs (AMD EPYC, Intel Xeon)."]}